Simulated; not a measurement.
{"formula": "Ce3MgAlS7", "space_group": "P6_3", "property": "a calculation that gave no result", "of": {"calculation": "the electrons' response", "settings": {"functional": "hse06"}}, "method": {"name": "the electrons' response in HSE06, for the crystal as relaxed in r²SCAN", "program": "dft"}, "notes": ["The remaining notes are on the crystal's structure and ground state.", "r²SCAN leaves the 4f electron of trivalent Ce at the Fermi level, which can make an insulator a metal. A partly filled 4f shell has several states in r²SCAN, and a calculation can end in one that is up to 0.1 eV per atom above the lowest.", "r²SCAN can choose the wrong magnetic order, or give one to a crystal that really has none."], "caution": "The crystal's structure or ground state is in some doubt; see the notes after the results.", "structure": {"cell": {"a": 10.133, "c": 6.116}, "sites": [["Ce", "6c", 0.1421, 0.3767, 0], ["Mg", "2a", 0, 0, 0.2965], ["Al", "2b", "1/3", "2/3", 0.42], ["S", "2b", "1/3", "2/3", 0.7839], ["S", "6c", 0.0918, 0.2361, 0.5537], ["S", "6c", 0.1008, 0.5809, 0.2723]], "relaxed_in": "r²SCAN", "starting_structure": "a calculated one from the Materials Project"}, "ground_state": {"method": "r²SCAN", "program": "dft", "energy_above_hull_meV_per_atom": 0, "magnetic_order": "ferromagnetic", "kind_of_order_is_decided_in_this_method": false}, "notes_on_the_results": {"notes": ["It was stopped before it finished.", "The remaining notes are on the crystal's structure and ground state.", "The magnetic order is undecided, since the runs disagree on how the lowest states rank.", "Beside the open 4f shell of trivalent Ce, the gap in r²SCAN usually opens at the 4f levels, and one of this size was typically a third of HSE06's in our tests."]}, "run_times": {"this_calculation": ["HSE06 single point (24 atoms, 36 k-points, spin-polarised): 1.8 h on 16 vCPUs (Intel Xeon).", "HSE06 DFPT permittivity and Born charges with their ground state, with its SCF unconverged (24 atoms, 36 k-points, spin-polarised): 3.3 min on 32 vCPUs (Intel Xeon).", "HSE06 DFPT permittivity and Born charges with their ground state, unfinished (24 atoms, 36 k-points, spin-polarised): 10 h on 32 vCPUs (Intel Xeon).", "Together these used 351 vCPU-hours."]}}